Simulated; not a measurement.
{"property": "core-level binding energies and their shifts (XPS)", "surface": "bare Ir(111)", "species": "What this step leaves on the surface.", "step": "Dissociative adsorption, on bare Ir(111): N₂H₄ dissociates at its N–N bond", "equation": "N₂H₄ → NH₂* + NH₂*", "notation": "A star marks what is bound to the surface.", "molecules": ["N₂H₄, hydrazine"], "structure_from": "r²SCAN+rVV10 in our DFT code relaxed it, after a search with a learned potential. In that functional the step's energy is -2.76 eV, where a negative one is downhill. That doesn't show that the step occurs, and the product may have lower forms.", "series": ["Core levels after a step on several surfaces: N₂H₄ dissociates at its N–N bond, changing the surface"], "slab": "The slab was cut from the bulk crystal, with 4 atomic layers. The lowest 2 are held at the bulk's places. Here its cell has 64 Ir, 2 N and 4 H in all, on 1.02 nm², which makes 0.98 of the added species per nm².", "definition": "A binding energy is the energy that takes one electron out of that atom's core shell, with the other electrons relaxed and the nuclei held, as in the main line of an X-ray photoelectron spectrum (XPS). It counts from the Fermi level. For a shift from a gas, the clean face's work function is added. A shift is this line less the other, so that a positive one is a higher binding energy. Its initial-state part is the change in the depth of the shell's Kohn–Sham level without a hole, and its final-state part is the rest, which is negative where the hole is better screened. Satellites, multiplets and vibrations are left out.", "method": "Plane-wave PAW DFT in VASP 6.6.1, in r²SCAN, RPBE and PBEsol, all on that one structure, with a cutoff of 450 eV, real-space projectors, Gaussian smearing of 0.15 eV, a shifted 3×3 mesh, and the Coulomb kernel cut off across the vacuum. The PAW files are Ir, N_GW and H. Each energy is the difference of two self-consistent total energies, with and without the hole (ΔSCF). The hole is spherical and has no spin, and the rest of the core is frozen. The runs have no spin. The electron goes to the Fermi level. Our own classical correction, for a charge and its mirror image with the calculated dipole, takes out the repulsion of the hole's periodic images. Charges are Bader's, from critic2, and count the hole's own. They're only a rough guide to a shift, since a hole makes its atom's basin swell, and the border between two atoms of one element moves easily. So a species' gain of Bader electrons overstates what the hole draws from the slab, most of all where its atom is bonded to the surface. A bond here is a distance within about 0.4 Å of the sum of two covalent radii.", "scale": "The calculation gives only differences, so each functional is made to match one measured line of each element, which no shift depends on: N 1s at 405.52 eV in NH3 gas (as given by Jana and Herbert, 2023); Ir 4f7/2 at 60.8 eV from the Fermi level in iridium (as given by the X-Ray Data Booklet).", "known_errors": "Our lab check was on faces of metals, clean and with atoms or small molecules. r²SCAN missed 19 measured shifts of the substrate's own top atoms by 0.07 eV on average, or 20% of their mean size (RPBE by 0.06 eV and PBEsol by 0.06 eV), and by 0.1 at most, and had the right sign in 15 of the 15 of 0.2 eV or more. It missed 34 binding energies by 0.20 eV on average, or 0.05% (RPBE by 0.26 eV and PBEsol by 0.27 eV), and by 0.7 at most. In a change of those from one species or surface to another it missed by 0.29 eV, or 23% of the changes' mean size. That met our own marks. On the molecules by which we chose the PAW files, r²SCAN's shifts differed on average from those of all-electron PySCF, whose whole core relaxes, by 0.04 eV for N (1%; 8 molecules; 0.02 eV in the final-state part alone). No all-electron calculation has tested the frozen core of Ir. In tests on Al, Cu or Ru, a line moved by 0.02 eV on average and 0.07 at most with the holes twice as far apart, at the same coverage (6 holes, in PBEsol); by 0.01 eV on average and 0.02 at most with a finer k-mesh (6 holes, in PBEsol); by 0.04 eV on average and 0.14 at most with a cutoff of 600 eV and exact projectors (6 holes, in r²SCAN). At the top of a tall species the holes' distance moved one by 0.11 eV. No thicker slab of a metal was tested. No shift of a surface species from a free molecule was checked against measurements, and such a one also has the error of the face's vacuum level. The lines are for this coverage, and include the field of the species in the other cells. In three PBEsol tests outside metals, a quarter of the coverage moved a line by 0.14 to 0.37 eV, or 14 to 27% of the species' change to the vacuum level. A line also depends on its structure: bonds 0.02 Å shorter moved one molecule's Hf 4f by 0.22 eV.", "substrate": {"about": "Its own lines are of a hole in a supercell of 64 atoms of the bulk crystal, at the slab's calculated lattice. The scales' crystals have lattices of their own, so even a pure metal's line can differ a little from the one that sets its scale.", "binding_energy_eV": {"Ir 4f7/2": {"r²SCAN": 60.81, "RPBE": 60.81, "PBEsol": 60.81}}, "clean_face's_work_function_eV": {"r²SCAN": 5.56, "RPBE": 5.35, "PBEsol": 5.64}, "work_function_with_the_species_in_r²SCAN_eV": 4.36}, "lines": [{"line": "N 1s", "atom": "N1", "which_is": "N in NH2, bonded to 2 H, and to 2 Ir of the surface", "atoms_like_it_with_itself": 2, "bond_lengths_ang": {"H": [1.02, 1.02], "surface Ir": [2.06, 2.1]}, "height_over_the_clean_face's_outermost_heavy_atom_ang": 1.8, "binding_energy_eV": {"r²SCAN": 398.59, "RPBE": 398.67, "PBEsol": 398.75}, "shifts": [{"from": "free N2H4's N bonded to 2 H and N", "eV": {"r²SCAN": -1.8, "RPBE": -1.91, "PBEsol": -1.61}, "initial-state_part_in_r²SCAN_eV": 2.64, "final-state_part_in_r²SCAN_eV": -4.44}], "in_r²SCAN": {"bader_charge_without_and_with_the_hole_e": [-1.09, -1.18], "species'_gain_of_bader_electrons_with_the_hole": 0.71, "correction_for_the_hole's_images_already_included_eV": -0.01}}, {"line": "Ir 4f7/2", "atom": "Ir2", "which_is": "surface Ir bonded to 9 Ir, and to 2 N of the species", "atoms_like_it_with_itself": 1, "bond_lengths_ang": {"Ir": "2.70 to 2.97", "species N": [2.1, 2.1]}, "height_over_the_clean_face's_outermost_heavy_atom_ang": 0.3, "binding_energy_eV": {"r²SCAN": 60.96, "RPBE": 60.94, "PBEsol": 60.95}, "shifts": [{"from": "the substrate's own line", "eV": {"r²SCAN": 0.15, "RPBE": 0.14, "PBEsol": 0.14}, "initial-state_part_in_r²SCAN_eV": 0.04, "final-state_part_in_r²SCAN_eV": 0.11}], "in_r²SCAN": {"bader_charge_without_and_with_the_hole_e": [0.32, 0.16], "correction_for_the_hole's_images_already_included_eV": 0.0}}, {"line": "Ir 4f7/2", "atom": "Ir3", "which_is": "surface Ir bonded to 9 Ir, and to N of the species", "atoms_like_it_with_itself": 2, "bond_lengths_ang": {"Ir": "2.70 to 2.77", "species N": [2.06]}, "height_over_the_clean_face's_outermost_heavy_atom_ang": 0.1, "binding_energy_eV": {"r²SCAN": 60.78, "RPBE": 60.77, "PBEsol": 60.77}, "shifts": [{"from": "the substrate's own line", "eV": {"r²SCAN": -0.03, "RPBE": -0.04, "PBEsol": -0.04}, "initial-state_part_in_r²SCAN_eV": -0.11, "final-state_part_in_r²SCAN_eV": 0.08}], "in_r²SCAN": {"bader_charge_without_and_with_the_hole_e": [0.13, -0.03], "correction_for_the_hole's_images_already_included_eV": 0.0}}], "agreement_of_the_functionals": {"shifts_whose_sign_they_agree_on": 2, "shifts_whose_sign_they_disagree_on": 0, "other_shifts_within_0.1_eV_of_zero_in_one_or_more": 1, "their_mean_span": "0.11 eV, or 16% of the shifts' mean size"}, "clean_face's_top_atoms'_binding_energies_in_r²SCAN_eV": ["Ir bonded to 9 Ir, 0.0 Å deep: 60.34", "Ir bonded to 12 Ir, 2.2 Å deep: 60.96"], "structure": {"about": "In Å, with z along the outward normal. The atoms with lines are numbered, and the rest of the species and the slab's nearest atoms follow.", "cell_ang": [[10.844, 0.0, 0.0], [-5.422, 9.391, 0.0], [0.0, 0.0, 19.0]], "atoms": ["N1 0.00 0.00 0.00", "Ir2 1.53 0.06 -1.44", "Ir3 -1.16 0.03 -1.70", "N 3.06 0.00 0.00", "H 3.11 0.83 0.59", "H 3.09 -0.84 0.57", "H -0.05 0.83 0.59", "H -0.03 -0.84 0.57", "Ir 4.22 0.03 -1.70", "Ir 0.19 0.79 -3.91", "Ir -2.52 0.79 -3.91", "Ir -1.18 -1.54 -3.93", "Ir -3.89 0.02 -1.76", "Ir -2.54 2.38 -1.77", "Ir -2.54 -2.33 -1.76", "Ir 0.17 2.45 -1.79", "Ir 2.88 2.45 -1.79", "Ir 0.18 -2.40 -1.79", "Ir 2.88 -2.40 -1.79", "Ir 2.86 0.80 -3.91", "Ir 1.53 -1.54 -3.94"]}, "run_times": ["the ground state of a slab in VASP, in PBEsol and then RPBE and then r²SCAN (70 atoms): 3,136 s on 16 vCPUs (AMD EPYC).", "a core hole of a slab in VASP, in PBEsol and then RPBE and then r²SCAN, 3 runs (70 atoms): 1,418 to 2,086 s each on 16 vCPUs (AMD EPYC)."]}